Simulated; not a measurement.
{"formula": "HgCrNpO6", "space_group": "C2/c", "property": "relaxed structure and formation energy", "method": {"name": "r²SCAN", "program": "dft", "known_error": "On compounds of Pa to Cm in our tests, with or without rVV10, it missed over 50 measured formation enthalpies by 0.07 to 0.08 eV per atom and 147 volumes by 2.2% on average."}, "notes": ["A learned potential took the relaxation's first steps, and DFT finished it. No distortion of lower symmetry was looked for, except any that an order of spins or orbitals brings, so the crystal may be unstable against one.", "The values with spin–orbit coupling rest on a further run, with no atom moved and the spins started along c. All the others leave it out. With Pa to Cm we haven't tested the coupling's effect on the formation energy against measurement, and it can differ much between functionals and between programs.", "The hull is built from a list of measured and predicted phases of these elements, in the same method. Most of those were relaxed by a learned potential and then loosely by DFT, which in a few left the potential's cell as it was.", "In our tests the cohesive energies of 22 transition metals missed by 0.4 eV per atom on average, and a compound carries its elements' errors in proportion.", "In our tests the cohesive energies of Th to Cm missed by up to 1 eV per atom.", "A label such as O1 counts that element's sites, in the structure's order.", "Our list of phases has no other structure of this formula, so none was compared.", "A partly filled 5f shell has several states in r²SCAN, and a calculation can end in one that is up to 0.1 eV per atom above the lowest, with another gap and another ranking of the magnetic orders. An order of the 5f electrons can distort a crystal far more here than it really does: in our tests it strained a cubic one by 3.5%.", "The moments on neptunium are the spins alone, without the orbital moment, which opposes the spin and is usually as large or larger. The real moments on neptunium, and their order, may be quite different, or they may vanish.", "Neptunium has no stable isotope, so this crystal is radioactive.", "r²SCAN can choose the wrong magnetic order, or give one to a crystal that really has none."], "caution": "Some of these results are doubtful; see the notes after them.", "structure": {"cell": {"a": 5.548, "b": 8.896, "c": 9.999, "beta": 91.24}, "sites": [["Hg", "4a", 0, 0, 0], ["Cr", "4e", 0, 0.2842, 0.25], ["Np", "4e", 0, 0.6272, 0.25], ["O", "8f", 0.1203, 0.4533, 0.1468], ["O", "8f", 0.1454, 0.1499, 0.1381], ["O", "8f", 0.1888, 0.2219, 0.6507]], "relaxed_in": "r²SCAN", "before_relaxation": {"source": "a calculated one from the Alexandria database", "space_group": "P-31c", "cell": {"a": 5.392, "c": 9.874}, "sites": [["Hg", "2b", 0, 0, 0], ["Cr", "2c", "1/3", "2/3", 0.25], ["Np", "2d", "2/3", "1/3", 0.25], ["O", "12i", 0.0019, 0.3639, 0.1422]]}}, "values": {"formation_energy_eV_per_atom": -2.077, "energy_above_hull_meV_per_atom": 76, "cohesive_energy_eV_per_atom": 4.89, "band_gap_eV": 0.18, "gap_is_direct": false, "least_direct_gap_eV": 0.4, "density_g_per_cm3": 7.88, "volume_Å3_per_atom": 13.71, "magnetic_order": "ferromagnetic", "kind_of_order_is_decided_in_this_method": false, "net_moment_μB_per_formula_unit": 3.0, "formation_energy_with_spin_orbit_eV_per_atom": -2.103, "band_gap_with_spin_orbit_eV": 0.15, "dimensions_of_bonding": 3, "is_polar": false, "nearest_neighbours_Å": {"Cr–O": 1.84, "Np–O": 1.98, "Hg–O": 2.07}, "neighbours": {"Hg": "6 O (2 at 2.07, 2 at 2.63 and 2 at 2.68 Å, the nearest two 180° apart)", "Cr": "6 O (2 at 1.84, 2 at 1.95 and 2 at 1.97 Å) [CrO₆ octahedron, angles 79 to 99°]", "Np": "6 O (4 at 1.98 and 2 at 2.25 Å) [NpO₆ octahedron, uneven bonds, angles 74 to 99°]", "O1": "1 Cr at 1.95 Å, 1 Np at 1.98 Å and 1 Hg at 2.63 Å", "O2": "1 Cr at 1.84 Å, 1 Hg at 2.07 Å and 1 Np at 2.25 Å", "O3": "1 Cr at 1.97 Å, 1 Np at 1.98 Å and 1 Hg at 2.68 Å"}, "shortest_distances_of_other_pairs_Å": {"Cr–Np": 3.05, "Hg–Cr": 3.56, "Hg–Np": 3.86}, "lowest_mixture_of_other_formulas": [{"formula": "NpO3", "space_group": "I4/mcm", "share_of_atoms": 0.444, "formation_energy_eV_per_atom": -2.971, "structure_is_by_analogy": true}, {"formula": "CrO2", "space_group": "P4_2/mnm", "share_of_atoms": 0.222, "formation_energy_eV_per_atom": -2.185, "structure_is_from": "the Materials Project"}, {"formula": "Hg6Cr2O9", "space_group": "P2_12_12_1", "share_of_atoms": 0.21, "formation_energy_eV_per_atom": -1.069, "structure_is_from": "the Materials Project"}, {"formula": "Hg3CrO6", "space_group": "P-1", "share_of_atoms": 0.123, "formation_energy_eV_per_atom": -0.991, "structure_is_from": "our own calculations"}], "energy_above_that_mixture_meV_per_atom": 76}, "notes_on_the_results": {"notes": ["The crystal's relaxation began in space group P-31c with 18 atoms in the primitive cell, and didn't keep that symmetry.", "Through its 6 O, Hg shares corners with 6 Cr and 6 Np. Through its 6 O, Cr shares edges with 3 Np, and corners with 6 Hg. Through its 6 O, Np shares edges with 3 Cr, and corners with 6 Hg.", "The formation energy is relative to solid Hg, antiferromagnetic bcc Cr, α-Np and O₂ molecules.", "The magnetic order is undecided, since the lowest states are too close to rank with confidence.", "The gap depends on the order: in r²SCAN and on the same k-points, another state, with opposed spins and no net moment, has a gap that is 0.23 eV wider.", "The band gap is indirect, from Γ to the zone-boundary point k = (0, 1, 0). Both edges of the gap belong to the majority spin. The least direct gap within one spin lies at the zone-boundary point k = (0, 1, 0). r²SCAN puts the filled 5f levels of neptunium too high and the empty ones too low, so the real gap may be much wider than r²SCAN's, as it was by 1.5 to 2 eV in our tests of three dioxides. Here k is in the reciprocal axes of the conventional cell.", "Spin–orbit coupling changes the gap by at most a third, and on average narrows the direct gaps by under a third of the least one, so the bands are taken not to be inverted by it."]}, "run_times": {"relaxation_and_ground_state": ["The learned potential PET-OMat, first guess at the structure, which DFT may not use (18 atoms): 14 s on 4 vCPUs (Intel Xeon).", "r²SCAN single point, 6 runs (18 atoms): from 32 s (150 k-points, light settings) to 2.1 min (150 k-points, spin-polarised, light settings) on 4 vCPUs (Intel Xeon), summing to 8.1 min.", "r²SCAN single point, 56 runs (spin-polarised): from 23 s (18 atoms, 144 k-points, light settings) to 15 min (36 atoms, 300 k-points) on 16 vCPUs, summing to 1.9 h.", "r²SCAN single point, 3 runs (spin-polarised, light settings): from 3.1 min (36 atoms, 96 k-points) to 7.6 min (72 atoms, 48 k-points) on 32 vCPUs (Intel Xeon), summing to 15 min.", "r²SCAN relaxation, 7 runs (spin-polarised): from 2.0 min (18 atoms, 196 k-points, 7 steps) to 60 min (72 atoms, 24 k-points, 28 steps) on 16 vCPUs, summing to 2.1 h.", "r²SCAN single point with band energies, 3 runs (18 atoms, spin-polarised): from 29 s (48 k-points, bands at 16 k-points) to 72 s (180 k-points, bands at 163 k-points) on 16 vCPUs (Intel Xeon), summing to 2.6 min.", "r²SCAN+SOC single point with band energies, 2 runs (18 atoms, 48 k-points): 2.7 min (bands at 16 k-points) and 9.1 min (with a search for the band edges over many further k-points) on 16 vCPUs (Intel Xeon).", "Together these used 76 vCPU-hours."]}}